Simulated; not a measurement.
{"formula": "CsCuS3", "space_group": "C2/c", "property": "band gap", "method": {"name": "HSE06, without phonons or spin–orbit coupling, but for the values that name the coupling", "program": "dft", "known_error": "In our tests on 80 compounds of Cu or Ag, HSE06 missed the measured gap by 0.35 eV on average, and was usually too narrow."}, "notes": ["HSE06's band edges were sought on its k-mesh, at points where the ground state's bands lie at or near their edges, and where its own levels pointed to a narrower gap. So a place that symmetry doesn't fix is usually taken from those bands, and is only rough.", "Coordinates of k are in the reciprocal axes of the conventional cell."], "caution": "The crystal's structure or ground state is in some doubt; see the notes after the results.", "structure": {"cell": {"a": 5.95, "b": 13.435, "c": 7.015, "beta": 118.85}, "sites": [["Cs", "4e", 0, 0.1564, 0.25], ["Cu", "4e", 0, 0.4942, 0.25], ["S", "4e", 0, 0.8254, 0.25], ["S", "8f", 0.1693, 0.4112, 0.0679]], "relaxed_in": "r²SCAN+rVV10", "starting_structure": "a calculated one from the Open Quantum Materials Database"}, "values": {"band_gap_eV": 1.89, "gap_type": "indirect", "valence_top_at": "near k = (0.2, 0, −0.31)", "conduction_bottom_at": "zone-boundary point k = (0.5, 0.5, −0.5)", "least_direct_gap_eV": 2.09, "least_direct_gap_at": "near k = (0.32, 0.45, −0.33)", "band_gap_with_spin_orbit_eV": 1.89}, "ground_state": {"method": "r²SCAN+rVV10", "program": "dft", "energy_above_hull_meV_per_atom": 52, "band_gap_eV": 1.1, "magnetic_order": "none"}, "notes_on_the_results": {"notes": ["Spin–orbit coupling doesn't change the gap in r²SCAN on this structure, and so is taken not to change HSE06's.", "The remaining notes are on the crystal's structure and ground state.", "The crystal's relaxation moved far from the starting structure."]}, "run_times": {"this_property": ["HSE06 single point with band energies (10 atoms, 80 k-points, bands at 4 k-points): 22 s on 16 vCPUs (AMD EPYC).", "r²SCAN single point, 2 runs (10 atoms): 9 s (40 k-points) and 43 s (192 k-points) on 4 vCPUs (Intel Xeon).", "r²SCAN single point with band energies (10 atoms, 40 k-points, bands at 97 k-points): 13 s on 16 vCPUs (Intel Xeon).", "r²SCAN single point with band energies, 2 runs (10 atoms, 40 k-points): 17 s (bands at 15 k-points) and 31 s (bands at 61 k-points) on 4 vCPUs (Intel Xeon).", "r²SCAN+SOC single point with band energies (10 atoms, 40 k-points, with a search for the band edges over many further k-points): 15 s on 16 vCPUs (Intel Xeon).", "Together these used 20 vCPU-minutes.", "Of these, the runs added for a study of the band edges with spin–orbit coupling (methods run: r²SCAN, r²SCAN+SOC) used 14 vCPU-minutes.", "A calculation may also rest on runs that weren't added for it."]}}